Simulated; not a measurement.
{"formula": "BaWO4", "space_group": "I4_1/a", "property": "thermal expansion", "method": {"name": "the quasi-harmonic approximation to first order (Grüneisen's relation), by finite displacements in r²SCAN", "program": "The DFT code for the forces and stresses, with our own scripts for the phonons and their sums", "known_error": "In our test of r²SCAN on 31 insulators without moments, mostly simple and all bonded in three dimensions, the mean coefficient near 300 K was typically 9% from the measured one, and nine in ten were within 20%, while the seven whose axes were compared, all uniaxial, were typically 1 × 10⁻⁶/K off along an axis and 4 at worst, which a crystal that expands more may exceed."}, "notes": ["The phonons are frozen waves at 3 special wavevectors, in supercells of up to 24 atoms, with the crystal pulled and pushed by up to 0.8%.", "The modes and the stiffness are kept as at 0 K, so above 300 K a real crystal's coefficient usually rises further than these do.", "The full quasi-harmonic approximation, which lets the crystal soften as it swells, tends to overshoot in insulators. Here the full approximation takes each frequency as a straight line in the strain. In our test on seven cubic crystals, a fifth to a third of its rise over the first-order value came from that simplification.", "The listed modes are at the volume of 0 K, and their Grüneisen parameters are for pressure from all sides. A single mode's is less sure than a group's, above all at a low frequency.", "Left out are defects, melting and other changes of phase, and any anharmonicity beyond the modes' shift with strain.", "A mean coefficient is over the directions, and at one temperature unless a range is named. The bulk moduli are Reuss's bound. Those at 0 and 300 K are the static lattice's at those temperatures' volumes, so they have only the softening that comes from swelling. The modes are grouped by frequency, and their Grüneisen parameters are weighted by heat capacity. Those, the thermal pressures and any compliances are at the volume of 0 K with zero-point motion, and the mean coefficient is the thermal pressure over three times the modulus there.", "Wavevectors q are in the reciprocal axes of the conventional cell.", "The values leave out spin–orbit coupling.", "The remaining notes are on the crystal's structure and ground state.", "In a wide-gap oxide of Ti, V, Nb, Ta, Mo or W, the gap in r²SCAN is typically 0 to 15% below the measured edge of absorption, by our tests."], "caution": "Some of these results are doubtful; see the notes after them.", "values": {"mean_linear_expansion_at_300_K_1e-6_per_K": 11.6, "expansion_by_axis_at_300_K_1e-6_per_K": {"a": 6.0, "b": 6.0, "c": 23}, "thermal_pressure_by_axis_at_300_K_MPa_per_K": {"a": 1.9, "b": 1.9, "c": 2.4}, "compliances_at_0_K_per_TPa": {"S11 + S12": 9.22, "S13": -4.72, "S33": 16.7}, "mean_linear_expansion_by_temperature_1e-6_per_K": {"100 K": 8.3, "200 K": 10.7, "300 K": 11.6, "400 K": 12.0, "500 K": 12.3, "700 K": 12.5, "1000 K": null, "1300 K": null}, "mean_linear_expansion_from_300_to_1000_K_1e-6_per_K": null, "fully_quasi_harmonic_expansion_at_300_K_1e-6_per_K": 12.4, "mean_gruneisen_parameter_at_300_K": 1.13, "mean_frequency_by_third_of_the_modes_cm-1": {"lowest": 86, "middle": 244, "highest": 689}, "gruneisen_parameter_by_third_of_the_modes": {"lowest": 1.6, "middle": 0.9, "highest": 0.5}, "part_of_mean_expansion_by_third_of_the_modes_1e-6_per_K": {"lowest": 7.0, "middle": 3.6, "highest": 0.9}, "thermal_pressure_at_300_K_MPa_per_K": 2.1, "zero_point_swelling_percent_of_volume": 0.54, "volume_at_300_K_Å3_per_atom": 17.05, "density_at_300_K_g_per_cm3": 6.25, "static_bulk_modulus_GPa": 63, "bulk_modulus_at_0_K_GPa": 62, "bulk_modulus_at_300_K_GPa": 60, "heat_capacity_at_constant_pressure_at_300_K_J_per_K_mol_atoms": 19.6, "specific_heat_at_300_K_J_per_g_K": 0.305, "calculated_wavevectors": [{"at": "q = (0, 0, 1)", "percent_of_zone": 25.0, "modes_as_cm-1_and_gruneisen_parameter": [[44, -0.4], [44, -0.4], [61, 2.4], [61, 2.4], [77, 1.5], [77, 1.5], [86, 1.6], [86, 1.6], [114, 2.3], [114, 2.3], [121, 1.4], [121, 1.4], [152, 2.7], [152, 2.7], [166, 0.9], [166, 0.9], [168, 0.8], [168, 0.8], [304, 0.55], [304, 0.55], [323, 0.23], [323, 0.23], [341, 0.61], [341, 0.61], [353, 0.5], [353, 0.5], [377, 0.81], [377, 0.81], [796, 0.3], [796, 0.3], [813, 0.27], [813, 0.27], [866, 0.26], [866, 0.26], [936, 0.25], [936, 0.25]]}, {"at": "q = (1/2, 0, 1/2)", "percent_of_zone": 50.0, "modes_as_cm-1_and_gruneisen_parameter": [[50, -0.2], [58, 1.5], [65, 1.8], [70, 1.7], [77, 0.6], [84, 1.9], [96, 2.0], [96, 2.5], [103, 2.7], [103, 2.6], [123, 2.4], [126, 1.6], [152, 2.0], [153, 1.1], [169, 0.7], [176, 0.61], [182, 2.0], [200, 1.44], [277, -0.01], [308, 0.47], [316, 0.48], [328, 0.55], [329, 0.64], [343, 0.39], [356, 0.64], [360, 0.51], [367, 0.69], [367, 0.64], [801, 0.27], [801, 0.26], [812, 0.28], [812, 0.24], [830, 0.28], [890, 0.28], [936, 0.24], [936, 0.25]]}, {"at": "q = (1/2, 1/2, 0)", "percent_of_zone": 25.0, "modes_as_cm-1_and_gruneisen_parameter": [[51, -0.3], [51, -0.3], [66, 0.4], [66, 0.4], [81, 1.2], [81, 1.2], [86, 2.1], [86, 2.1], [106, 2.3], [106, 2.3], [124, 2.9], [124, 2.9], [151, 0.8], [151, 0.8], [172, 1.41], [172, 1.41], [187, 2.02], [187, 2.02], [289, 0.22], [289, 0.22], [321, 0.55], [321, 0.55], [345, 0.46], [345, 0.46], [354, 0.6], [354, 0.6], [370, 0.61], [370, 0.61], [807, 0.27], [807, 0.27], [819, 0.24], [819, 0.24], [849, 0.28], [849, 0.28], [936, 0.24], [936, 0.24]]}]}, "measured": ["The measured bulk modulus is 57 GPa, by high-pressure x-ray diffraction, on a powder (Panchal et al., arXiv:cond-mat/0310236, 2003).", "Measured: bulk modulus 52 GPa (scheelite, 300 K, powder x-ray diffraction under pressure).", "Measured: bulk modulus 57 GPa (scheelite, powder x-ray diffraction under pressure).", "Measured: density 6.4 g/cm³ (tetragonal).", "Measured: density 6.35 g/cm³ (tetragonal).", "Measured: heat capacity 133.8 J/(mol K) (298 K).", "Measured: heat capacity 133.8 J/(mol K), or 22.3 J/(K·mol of atoms) (298 K).", "Measured: linear thermal expansion coefficient 35.11 10⁻⁶/K (single crystal, along c, 303.15 to 1423.15 K, dilatometry).", "Measured: linear thermal expansion coefficient 4.8 10⁻⁶/K (single crystal, in the basal plane, 298.15 to 573.15 K).", "Measured: linear thermal expansion coefficient 5.1 10⁻⁶/K (single crystal, in the basal plane, 298.15 to 573.15 K).", "Measured: linear thermal expansion coefficient 23 10⁻⁶/K (tetragonal, along c).", "Measured: linear thermal expansion coefficient 4.43 10⁻⁶/K (scheelite, in the basal plane, 303 K, X-ray powder diffraction).", "Measured: linear thermal expansion coefficient 10.95 10⁻⁶/K (single crystal, in the basal plane, 303.15 to 1423.15 K, dilatometry)."], "structure": {"origin_choice": 2, "cell": {"a": 5.643, "c": 12.684}, "sites": [["Ba", "4a", 0, 0.25, 0.125], ["W", "4b", 0, 0.25, 0.625], ["O", "16f", 0.125, 0.0196, 0.7036]], "relaxed_in": "r²SCAN", "starting_structure": "a calculated one from the Materials Project"}, "ground_state": {"method": "r²SCAN", "program": "dft", "energy_above_hull_meV_per_atom": 0, "magnetic_order": "none"}, "notes_on_the_results": {"notes": ["As a check, a set that samples the zone more coarsely (2 special wavevectors, in supercells of up to 24 atoms) gives a mean coefficient of 11.5 × 10⁻⁶/K and a mean Grüneisen parameter of 1.11, both at 300 K. Along an axis the two sets' coefficients differ by up to 0.8 × 10⁻⁶/K. Both sets were chosen by the learned potentials PET-OMAD and PET-MAD, which give 11.7 and 10.2 × 10⁻⁶/K for the mean coefficient at 300 K, on structures that the potentials relaxed and DFT didn't.", "By 1000 K its length along an axis has changed by over 1.7%, beyond which this first-order theory isn't trusted. At face value, and if the crystal stays solid, its mean coefficients in 10⁻⁶/K are 12.6 at 1000 K, 12.7 at 1300 K and an average of 12.4 from 300 to 1000 K, none of which is counted as a result.", "In the coarser set of wavevectors, the Grüneisen parameters of the groups of modes differ by up to 0.02, and their mean frequencies by up to 1%.", "Modes with a negative Grüneisen parameter cancel 1% of what the rest adds to the mean coefficient. In the coarser set that share is 1%.", "In DFT the crystal has no imaginary mode at the wavevectors that were calculated for these numbers, near the volume that zero-point motion gives it. It is stable throughout the zone in the learned potentials PET-OMAD, PET-MAD and PET-OMat, on structures that the potentials relaxed and DFT didn't.", "A separate calculation of its harmonic spectrum, by frozen waves, found no imaginary mode at its own wavevectors."]}, "run_times": {"this_property": ["The learned potential PET-OMAD, relaxation, and quasi-harmonic phonons in supercells (12-atom unit cell): 86 s on 4 vCPUs (AMD EPYC).", "The learned potential PET-MAD, relaxation, and quasi-harmonic phonons in supercells (12-atom unit cell): 1.8 min on 4 vCPUs (AMD EPYC).", "The learned potential PET-OMat, relaxation, and quasi-harmonic phonons in supercells (12-atom unit cell): 81 s on 4 vCPUs (AMD EPYC).", "r²SCAN single point, 144 runs: from 4 s (12 atoms, 128 k-points) to 64 s (24 atoms, 24 k-points) on 4 vCPUs, summing to 67 min.", "Together these used 4.7 vCPU-hours."]}}